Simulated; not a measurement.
{"formula": "Sc2MgIr4Ga", "space_group": "P4/mmm", "property": "Mössbauer parameters", "of": {"nucleus": "193Ir"}, "method": {"name": "r²SCAN", "program": "dft", "known_error": "These runs use's own PAW data, which differ from the ground state's."}, "notes": ["Spin–orbit coupling is left out, which can move the gradients at and beside Ir. In our tests it moved some heavy elements' by next to nothing, and Bi's in Bi₂Se₃ by over half."], "structure": {"cell": {"a": 4.426, "c": 6.259}, "sites": [["Sc", "1a", 0, 0, 0], ["Sc", "1d", 0.5, 0.5, 0.5], ["Mg", "1b", 0, 0, 0.5], ["Ir", "4i", 0, 0.5, 0.245], ["Ga", "1c", 0.5, 0.5, 0]], "relaxed_in": "r²SCAN", "starting_structure": "a calculated one from the Open Quantum Materials Database"}, "values": {"sites": {"Ir": {"isomer_shift_mm_per_s": -0.01, "quadrupole_splitting_mm_per_s": 0.42, "Vzz_1e21_V_per_m2": 2.59, "asymmetry": 0.51, "Vzz_axis": "at right angles to c"}}}, "ground_state": {"method": "r²SCAN", "program": "dft", "energy_above_hull_meV_per_atom": 4, "magnetic_order": "none"}, "notes_on_the_results": {"notes": ["The parameters are for atoms at rest. Velocities are for the γ ray of 73 keV. The splitting has the sign of eQVzz, for the ground level's tabulated quadrupole moment Q of +751 mb (Stone, IAEA, INDC(NDS)-0833, 2021).", "At Ir, a coarser mesh of k-points changes the quadrupole splitting by 0.06 mm/s.", "By Löwdin's projections in the DFT code, Ir's d orbitals hold 8.22 electrons, and dxy + dx²−y² − (dxz + dyz)/2 − dz² is −0.06, with z along the axis of Vzz. These counts move charge from anions to cations, so they compare only between sites with like neighbours, and to about 0.03 electron. A positive imbalance makes Vzz more positive, but uneven p orbitals, which aren't counted, often outweigh it.", "The isomer shift is against Ir metal, from the density at the nucleus by a straight line that is fitted to the measured shifts of 7 sites. So few sites make the known error itself unsure, and five of them are complex ions, which we calculated in salts of our own choice."]}, "run_times": {"this_property": ["r²SCAN single point with electric field gradients (8 atoms, 3,042 k-points): 2.0 min on 4 vCPUs (Intel Xeon).", "r²SCAN single point with electric field gradients on a coarser k-mesh as a check (8 atoms, 1,400 k-points): 66 s on 4 vCPUs (Intel Xeon).", "r²SCAN single point (8 atoms, 720 k-points): 13 s on 4 vCPUs (AMD EPYC).", "Together these used 13 vCPU-minutes."]}}